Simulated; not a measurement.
{"formula": "PrPdSn", "space_group": "Pnma", "property": "relaxed structure and formation energy", "method": {"name": "r²SCAN", "program": "our DFT code", "known_error": "On compounds of trivalent lanthanides with 4f in the core in our tests, it missed measured volumes by 1.5% and five formation enthalpies by 0.1 eV per atom on average. Its competing phases and elements may have used any of our builds. Put on one zero, their energies agreed within 0.13 meV per atom in nine of ten, but about one magnetic run in fifty ended in another state."}, "notes": ["A learned potential took the relaxation's first steps, and DFT finished it. No distortion of lower symmetry was looked for, except any that an order of spins or orbitals brings, so the crystal may be unstable against one.", "The values with spin–orbit coupling rest on a further run, with no atom moved. All the others leave it out. The coupling's change in the states at the Fermi level is from a coarse mesh of k-points, which in our tests left it up to 0.06 per eV per atom off.", "The hull is built from a list of measured and predicted phases of these elements, in the same method. Most of those were relaxed by a learned potential and then loosely by DFT, which in a few left the potential's cell as it was.", "The states at the Fermi level are averaged over about 0.1 eV.", "The formation energy is relative to double hcp Pr, fcc Pd (ferromagnetic in r²SCAN, unlike the real metal; the moments lower that metal by about 10 meV per Pd atom) and grey Sn.", "Pr is calculated as trivalent, with its 4f electrons held in the core, so their moment and levels are left out. Its PAW file is pslibrary's, regenerated with an added f projector that was set by agreement with VASP.", "Holding 4f in the core leaves false steps in formation energy from one lanthanide to the next. The energy above the hull mostly cancels these steps. r²SCAN puts grey tin, the reference for Sn, about 0.1 eV per atom too far below white tin, the metal (against the real difference in Mehl et al., arXiv:2010.07168). So a metal's formation energy can be about 0.1 eV too high for each Sn atom, as our fit to measured intermetallics also finds, with a wide scatter. That changes its energy above the hull only where elemental Sn is a competing phase. A frozen 4f shell overstates the lanthanides' contraction.", "Its values with spin–orbit coupling are our DFT code's without it, plus the changes that VASP finds in r²SCAN, since our DFT code can't add it with our PAW files that hold 4f electrons in the core."], "values": {"formation_energy_eV_per_atom": -0.954, "energy_above_hull_meV_per_atom": 0, "band_gap_eV": 0.0, "states_at_fermi_level_per_eV_per_atom": 0.65, "unenhanced_sommerfeld_coefficient_mJ_per_K2_per_mol_of_atoms": 1.53, "density_g_per_cm3": 8.48, "volume_Å3_per_atom": 23.9, "magnetic_order_without_4f_moments": "none", "formation_energy_with_spin_orbit_eV_per_atom": -0.95, "band_gap_with_spin_orbit_eV": 0.0, "states_at_fermi_level_with_spin_orbit_per_eV_per_atom": 0.66, "dimensions_of_bonding": 3, "is_polar": false, "nearest_neighbours_Å": {"Pd–Sn": 2.73, "Pr–Pd": 3.17}, "neighbours": {"Pr": "6 Pd at 3.17 to 3.49 Å, 6 Sn at 3.28 to 3.40 Å and 4 Pr (2 at 3.87 and 2 at 4.01 Å)", "Pd": "4 Sn (2 at 2.73, 1 at 2.77 and 1 at 2.93 Å) and 6 Pr at 3.17 to 3.49 Å", "Sn": "4 Pd (2 at 2.73, 1 at 2.77 and 1 at 2.93 Å) and 6 Pr at 3.28 to 3.40 Å"}, "shortest_distances_of_other_pairs_Å": {"Sn–Sn": 3.97}, "lowest_mixture_of_other_formulas": [{"formula": "Pr3Pd2Sn3", "space_group": "Cmcm", "share_of_atoms": 0.667, "formation_energy_eV_per_atom": -0.936, "structure_is_from": "Alexandria"}, {"formula": "PrPd2Sn", "space_group": "Pnma", "share_of_atoms": 0.333, "formation_energy_eV_per_atom": -0.862, "structure_is_by_analogy": true}], "energy_above_that_mixture_meV_per_atom": -43}, "measured": ["Measured at an unlisted temperature: a = 7.475 Å, b = 4.680 Å and c = 7.979 Å (Rossi et al., Journal of the Less-Common Metals 107, 99, 1985; COD 1522795). The relaxed volume is 2.8% larger. In the measured cell, the relaxed fractional coordinates put every atom within 0.10 Å of its measured place.", "Measured: volume 23.26 Å³/atom (diffraction)."], "structure": {"cell": {"a": 7.588, "b": 4.726, "c": 7.999}, "sites": [["Pr", "4c", -0.0124, 0.25, 0.2019], ["Pd", "4c", 0.1971, 0.25, 0.5836], ["Sn", "4c", 0.3115, 0.25, 0.9119]], "relaxed_in": "r²SCAN", "before_relaxation": {"source": "a measured one from the Crystallography Open Database", "space_group": "Pnma", "cell": {"a": 7.475, "b": 4.68, "c": 7.979}, "sites": [["Pr", "4c", 0, 0.25, 0.2], ["Pd", "4c", 0.199, 0.25, 0.59], ["Sn", "4c", 0.301, 0.25, 0.91]]}}, "notes_on_the_results": {"notes": ["Another structure of this formula, one from the Materials Project in space group P-62m, lies 4 meV per atom above the crystal, which counts as a tie, and its volume is about 2% smaller.", "The relaxed crystal is itself among the listed phases, one from the Materials Project, and the Materials Project or the COD lists a sample in its space group.", "No lower state came from starting with parallel or opposed spins."]}, "run_times": {"relaxation_and_ground_state": ["Our DFT code, r²SCAN single point, 11 runs: from 8 s (12 atoms, 128 k-points, light settings) to 70 s (24 atoms, 64 k-points, spin-polarised, light settings) on 4 vCPUs, summing to 7.1 min.", "Our DFT code, r²SCAN relaxation (12 atoms, 144 k-points, 4 steps): 24 s on 4 vCPUs (AMD EPYC 9R45).", "Our DFT code, r²SCAN single point with band energies (12 atoms, 160 k-points, bands at 170 k-points): 29 s on 4 vCPUs (AMD EPYC 9R45)."]}}